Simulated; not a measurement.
{"material": "Ni(001) on Si-ended La₂SiO₅(010) (X1 oxyorthosilicate structure)", "family": "metal films on oxides and halides", "design": {"metal": "Ni(001)", "substrate": "La2SiO5(010):Si"}, "interface": "Ni(001) on Si-ended La₂SiO₅(010) (X1 oxyorthosilicate structure)", "metal_structure": "fcc", "model": "A clean film on a clean face, at 0 K. It is strained to a common cell with at least six of its atoms to a layer, and never to a smaller one or a multiple of that, even where the two lattices match, so it usually meets the face at many different sites. The work of adhesion is the work to part them, or twice the metal's surface energy if that is less. The contact angle follows from it by the Young–Dupré equation.", "method": "r²SCAN+rVV10 with PAW at 450 eV, in the DFT code. The learned potential PET-MAD searched for the face's reconstruction and the film's placing, and DFT relaxed the lowest that it found, with the ceramic's lower half held and the film's outer layers rigid. There is no dipole correction. Each material's crystal and surface energy, and an insulator's band edges, were calculated once beforehand, and aren't among this design's timed runs.", "check_against_measurements": {"summary": "The work of adhesion was compared with published wetting, mostly read at second hand (Harding 1970, Ogino 1973, Li 1992, Gladkikh 2015, and others). Nearly all is of liquid drops, whose works were divided by 0.78, the median ratio of the liquids' measured tensions to the calculated surface energies. On 46 pairs, changes were 0.73 J/m² off, against 0.84 for predicting none, but changes of substrate alone were no better than predicting none, and Fe, Co and Ni on silica came out about 1 J/m² too low. So the least change is supported only for a change of metal. A single contact angle, fitted to all pairs, does better, at 0.60. Pairs that reacted in the laboratory were left out, though some are allowed here, such as Ti on MgO. The angle was not scored, and the height and the barrier are unchecked. Three pairs that were found later, on Y₂O₃ and BaTiO₃, were missed by 0.4 to 0.6 J/m², and leave those figures nearly as they are. Only 16 of the listed crystals were compared, so the rest are unchecked, as are films of Sb, Bi and compounds.", "properties": {"work of adhesion": {"bar": "missed, with an error in a change of 0.73 J/m² where at most 0.45 was allowed, and 73% of signs right where 80% were needed", "least_change_taken_as_resolved": "0.8 J/m²"}}, "failed": {"a work of adhesion's change between two substrates": "an error in a change of 0.68 J/m², against a bar of 0.45 and 0.60 for predicting no change"}}, "warnings": ["This face's ending names its highest atoms, or an ionic crystal's highest cation, which needn't make up its whole outer plane.", "The pair was screened for reactions by a potential with no spin, which can miss this metal's."], "work_of_adhesion_J_per_m2": 1.21, "work_to_part_J_per_m2": 1.21, "work_to_part_before_sides_relax_J_per_m2": 1.68, "work_to_part_by_PET_MAD_J_per_m2": 0.77, "given_back_as_sides_relax_J_per_m2": {"film": 0.12, "ceramic": 0.35}, "contact_angle_degrees": 126, "metal_surface_energy_J_per_m2": 2.91, "ceramic_surface_energy_mean_of_both_faces_J_per_m2": 1.41, "first_layer_above_highest_ceramic_atom_angstrom": 1.57, "first_layer_to_nearest_ceramic_atom": {"Ni–La": {"least_angstrom": 2.74, "mean_angstrom": 3.57, "film_atoms": 20, "film_atoms_near_the_least": 3, "near_means_within_angstrom": 0.35}, "Ni–O": {"least_angstrom": 1.99, "mean_angstrom": 2.61, "film_atoms": 20, "film_atoms_near_the_least": 10, "near_means_within_angstrom": 0.35}, "Ni–Si": {"least_angstrom": 2.65, "mean_angstrom": 3.62, "film_atoms": 20, "film_atoms_near_the_least": 4, "near_means_within_angstrom": 0.35}}, "in_the_top_angstrom_of_a_cell_of_the_bare_face": "4 O and 1 Si", "area_angstrom2": 123.8, "film_principal_strains": [0.0482, -0.0168], "angle_as_laid_between_film_shortest_in_plane_bond_and_face_shortest_repeat_degrees": 43.3, "k_mesh": [4, 2, 1], "electron_barrier_with_HSE06_edges_eV": 2.34, "ceramic_HSE06_gap_on_its_mesh_eV": 6.28, "barrier_range_over_the_middle_atoms_eV": 0.95, "barrier_definition": "The bulk's HSE06 conduction edge, lined up on the electrostatic potential at the slab's middle atoms, less the slab's r²SCAN+rVV10 Fermi level. The range is the span of those atoms' line-ups. That span is between single sites of a thin, relaxed slab, and isn't the mean's error. In 173 test designs the innermost atoms alone moved the mean by at most about 0.25 eV.", "bulk_HSE06_and_r2SCAN_edges_seconds_on_16_CPUs": 377, "crystals": ["La₂SiO₅ is indexed in P21/c, with a = 9.288 Å, b = 7.463 Å, c = 7.031 Å, β = 108.5°, as DFT relaxed it. It started from the Materials Project's entry mp-5152, which PET-MAD relaxed first."], "structure_relaxed_by_PET_MAD": {"cell_angstrom": [[7.031, 0.0, 0.0], [1.126, 17.612, 0.0], [0.0, 0.0, 31.966]], "elements": ["La", "La", "O", "O", "O", "O", "La", "La", "O", "O", "O", "O", "La", "La", "O", "O", "O", "O", "La", "La", "Si", "Si", "O", "O", "O", "O", "O", "O", "O", "O", "Si", "Si", "La", "La", "O", "O", "O", "O", "La", "La", "O", "O", "O", "O", "La", "La", "O", "O", "O", "O", "La", "La", "Si", "Si", "O", "O", "O", "O", "O", "O", "O", "O", "Si", "Si", "La", "La", "O", "O", "O", "O", "La", "La", "O", "O", "O", "O", "La", "La", "O", "O", "O", "O", "La", "La", "Si", "Si", "O", "O", "O", "O", "O", "O", "O", "O", "Si", "Si", "La", "La", "O", "O", "O", "O", "La", "La", "O", "O", "O", "O", "La", "La", "O", "O", "O", "O", "La", "La", "Si", "Si", "O", "O", "O", "O", "O", "O", "O", "O", "Si", "Si", "Ni", "Ni", "Ni", "Ni", "Ni", "Ni", "Ni", "Ni", "Ni", "Ni", "Ni", "Ni", "Ni", "Ni", "Ni", "Ni", "Ni", "Ni", "Ni", "Ni", "Ni", "Ni", "Ni", "Ni", "Ni", "Ni", "Ni", "Ni", "Ni", "Ni", "Ni", "Ni", "Ni", "Ni", "Ni", "Ni", "Ni", "Ni", "Ni", "Ni", "Ni", "Ni", "Ni", "Ni", "Ni", "Ni", "Ni", "Ni", "Ni", "Ni", "Ni", "Ni", "Ni", "Ni", "Ni", "Ni", "Ni", "Ni", "Ni", "Ni", "Ni", "Ni", "Ni", "Ni", "Ni", "Ni", "Ni", "Ni", "Ni", "Ni", "Ni", "Ni", "Ni", "Ni", "Ni", "Ni", "Ni", "Ni", "Ni", "Ni"], "positions_angstrom": [[7.262, 4.058, 5.5], [4.309, 12.864, 5.5], [2.552, 3.244, 5.532], [6.63, 12.05, 5.532], [5.361, 5.214, 5.526], [2.408, 14.02, 5.526], [2.354, 1.111, 5.811], [6.432, 9.917, 5.811], [1.194, 8.275, 6.487], [5.273, 17.081, 6.487], [4.222, 10.434, 5.527], [0.144, 1.628, 5.527], [5.957, 1.136, 7.429], [3.004, 9.942, 7.429], [1.504, 5.578, 7.096], [5.582, 14.384, 7.096], [6.211, 3.433, 7.473], [3.258, 12.239, 7.473], [3.935, 4.529, 7.015], [0.982, 13.335, 7.015], [1.456, 7.134, 7.601], [5.534, 15.94, 7.601], [3.751, 1.999, 7.805], [0.798, 10.805, 7.805], [1.385, 1.006, 8.055], [5.464, 9.812, 8.055], [2.86, 7.541, 8.376], [6.939, 16.347, 8.376], [7.349, 7.122, 8.813], [4.396, 15.928, 8.813], [2.566, 1.809, 8.922], [6.645, 10.615, 8.922], [7.137, 4.657, 9.191], [4.184, 13.463, 9.191], [4.874, 5.478, 9.228], [1.921, 14.284, 9.228], [2.184, 3.332, 9.354], [6.262, 12.138, 9.354], [5.084, 7.829, 9.542], [2.131, 16.635, 9.542], [6.316, 0.836, 10.131], [3.363, 9.642, 10.131], [2.873, 0.88, 10.206], [6.952, 9.686, 10.206], [1.556, 7.848, 10.911], [5.635, 16.654, 10.911], [5.946, 3.371, 11.02], [2.994, 12.177, 11.02], [1.389, 5.478, 11.103], [5.468, 14.284, 11.103], [3.622, 4.504, 10.999], [7.7, 13.31, 10.999], [6.129, 1.794, 11.424], [3.176, 10.6, 11.424], [3.756, 7.014, 11.508], [7.834, 15.82, 11.508], [6.229, 7.628, 11.762], [3.276, 16.434, 11.762], [4.873, 1.211, 12.289], [1.92, 10.017, 12.289], [0.327, 1.808, 12.521], [4.405, 10.614, 12.521], [4.974, 7.032, 12.609], [2.021, 15.838, 12.609], [0.487, 4.349, 12.974], [4.552, 13.174, 12.991], [2.74, 3.4, 13.004], [6.794, 12.203, 12.983], [5.172, 5.486, 13.071], [2.208, 14.294, 13.074], [2.566, 1.011, 13.073], [6.61, 9.827, 13.067], [1.095, 7.927, 13.927], [5.245, 16.75, 13.862], [4.68, 7.987, 13.863], [1.708, 16.798, 13.857], [6.094, 1.136, 14.666], [3.084, 9.975, 14.701], [1.857, 5.508, 14.849], [5.972, 14.339, 14.793], [6.289, 3.482, 14.754], [3.312, 12.34, 14.801], [4.016, 4.175, 14.888], [0.986, 13.006, 14.873], [1.525, 7.072, 15.214], [5.549, 15.874, 15.181], [3.894, 1.703, 15.346], [0.829, 10.555, 15.338], [1.437, 1.157, 15.35], [5.402, 9.994, 15.353], [2.728, 7.839, 16.026], [6.674, 16.669, 16.091], [7.397, 6.945, 16.382], [4.251, 15.646, 16.152], [2.601, 1.672, 16.341], [6.562, 10.545, 16.326], [7.443, 4.466, 16.869], [4.227, 13.276, 16.943], [5.013, 5.211, 16.836], [1.856, 14.045, 16.875], [2.562, 3.174, 16.922], [6.438, 12.052, 16.881], [5.121, 7.465, 16.216], [2.053, 16.269, 16.208], [6.688, 2.149, 17.251], [3.273, 10.885, 17.214], [2.615, 0.567, 17.589], [6.579, 9.465, 17.576], [1.847, 7.768, 18.505], [5.997, 16.732, 18.688], [6.685, 3.893, 19.21], [2.993, 12.496, 19.227], [2.141, 5.573, 18.24], [5.88, 14.512, 18.255], [3.89, 4.328, 18.819], [7.613, 13.199, 18.827], [6.622, 2.305, 18.849], [3.267, 10.932, 18.819], [4.424, 8.129, 18.359], [1.484, 16.979, 18.374], [6.682, 8.435, 19.843], [3.749, 17.046, 19.851], [5.254, 1.633, 19.394], [2.22, 9.916, 19.514], [1.04, 1.663, 19.488], [4.852, 10.564, 19.316], [5.571, 9.127, 18.897], [1.601, 0.237, 18.899], [2.373, 9.229, 21.323], [5.844, 9.144, 21.502], [4.348, 10.996, 21.378], [2.687, 12.824, 21.17], [7.73, 11.019, 21.436], [6.13, 12.745, 21.476], [4.532, 14.486, 21.432], [2.742, 16.142, 21.337], [7.907, 14.466, 21.398], [6.325, 16.203, 21.483], [4.641, 17.944, 21.406], [3.011, 19.843, 21.306], [8.08, 17.912, 21.46], [6.37, 19.665, 21.286], [4.849, 21.547, 21.468], [3.272, 23.309, 21.368], [8.342, 21.682, 21.158], [6.632, 23.283, 21.45], [3.921, 7.386, 21.421], [7.455, 7.349, 21.333], [2.187, 7.45, 23.017], [5.714, 7.401, 23.086], [4.073, 9.187, 23.047], [2.502, 10.992, 23.001], [7.649, 9.203, 23.053], [5.99, 10.948, 23.081], [4.308, 12.701, 23.046], [2.683, 14.444, 23.007], [7.906, 12.724, 23.037], [6.199, 14.461, 23.104], [4.51, 16.217, 23.074], [2.863, 18.008, 23.03], [8.091, 16.219, 23.072], [6.373, 18.0, 23.077], [4.714, 19.743, 23.033], [3.035, 21.5, 23.008], [8.252, 19.771, 22.972], [6.644, 21.482, 23.018], [4.949, 23.276, 23.095], [8.496, 23.272, 23.006], [2.327, 9.185, 24.733], [5.843, 9.185, 24.733], [4.197, 10.946, 24.733], [2.552, 12.708, 24.733], [7.713, 10.946, 24.733], [6.068, 12.708, 24.733], [4.423, 14.469, 24.733], [2.777, 16.23, 24.733], [7.938, 14.469, 24.733], [6.293, 16.23, 24.733], [4.648, 17.991, 24.733], [3.003, 19.752, 24.733], [8.164, 17.991, 24.733], [6.518, 19.752, 24.733], [4.873, 21.514, 24.733], [3.228, 23.275, 24.733], [8.389, 21.514, 24.733], [6.744, 23.275, 24.733], [3.972, 7.424, 24.733], [7.488, 7.424, 24.733], [2.214, 7.424, 26.466], [5.73, 7.424, 26.466], [4.085, 9.185, 26.466], [2.44, 10.946, 26.466], [7.6, 9.185, 26.466], [5.955, 10.946, 26.466], [4.31, 12.707, 26.466], [2.665, 14.469, 26.466], [7.826, 12.707, 26.466], [6.18, 14.469, 26.466], [4.535, 16.23, 26.466], [2.89, 17.991, 26.466], [8.051, 16.23, 26.466], [6.406, 17.991, 26.466], [4.76, 19.752, 26.466], [3.115, 21.513, 26.466], [8.276, 19.752, 26.466], [6.631, 21.513, 26.466], [4.986, 23.275, 26.466], [8.501, 23.275, 26.466]]}, "structure_relaxed_by_DFT": {"cell_angstrom": [[7.031, 0.0, 0.0], [1.126, 17.612, 0.0], [0.0, 0.0, 31.966]], "elements": ["La", "La", "O", "O", "O", "O", "La", "La", "O", "O", "O", "O", "La", "La", "O", "O", "O", "O", "La", "La", "Si", "Si", "O", "O", "O", "O", "O", "O", "O", "O", "Si", "Si", "La", "La", "O", "O", "O", "O", "La", "La", "O", "O", "O", "O", "La", "La", "O", "O", "O", "O", "La", "La", "Si", "Si", "O", "O", "O", "O", "O", "O", "O", "O", "Si", "Si", "La", "La", "O", "O", "O", "O", "La", "La", "O", "O", "O", "O", "La", "La", "O", "O", "O", "O", "La", "La", "Si", "Si", "O", "O", "O", "O", "O", "O", "O", "O", "Si", "Si", "La", "La", "O", "O", "O", "O", "La", "La", "O", "O", "O", "O", "La", "La", "O", "O", "O", "O", "La", "La", "Si", "Si", "O", "O", "O", "O", "O", "O", "O", "O", "Si", "Si", "Ni", "Ni", "Ni", "Ni", "Ni", "Ni", "Ni", "Ni", "Ni", "Ni", "Ni", "Ni", "Ni", "Ni", "Ni", "Ni", "Ni", "Ni", "Ni", "Ni", "Ni", "Ni", "Ni", "Ni", "Ni", "Ni", "Ni", "Ni", "Ni", "Ni", "Ni", "Ni", "Ni", "Ni", "Ni", "Ni", "Ni", "Ni", "Ni", "Ni", "Ni", "Ni", "Ni", "Ni", "Ni", "Ni", "Ni", "Ni", "Ni", "Ni", "Ni", "Ni", "Ni", "Ni", "Ni", "Ni", "Ni", "Ni", "Ni", "Ni", "Ni", "Ni", "Ni", "Ni", "Ni", "Ni", "Ni", "Ni", "Ni", "Ni", "Ni", "Ni", "Ni", "Ni", "Ni", "Ni", "Ni", "Ni", "Ni", "Ni"], "positions_angstrom": [[7.262, 4.058, 5.5], [4.309, 12.864, 5.5], [2.552, 3.244, 5.532], [6.63, 12.05, 5.532], [5.361, 5.214, 5.526], [2.408, 14.02, 5.526], [2.354, 1.111, 5.811], [6.432, 9.917, 5.811], [1.194, 8.275, 6.487], [5.273, 17.081, 6.487], [4.222, 10.434, 5.527], [0.144, 1.628, 5.527], [5.957, 1.136, 7.429], [3.004, 9.942, 7.429], [1.504, 5.578, 7.096], [5.582, 14.384, 7.096], [6.211, 3.433, 7.473], [3.258, 12.239, 7.473], [3.935, 4.529, 7.015], [0.982, 13.335, 7.015], [1.456, 7.134, 7.601], [5.534, 15.94, 7.601], [3.751, 1.999, 7.805], [0.798, 10.805, 7.805], [1.385, 1.006, 8.055], [5.464, 9.812, 8.055], [2.86, 7.541, 8.376], [6.939, 16.347, 8.376], [7.349, 7.122, 8.813], [4.396, 15.928, 8.813], [2.566, 1.809, 8.922], [6.645, 10.615, 8.922], [7.137, 4.657, 9.191], [4.184, 13.463, 9.191], [4.874, 5.478, 9.228], [1.921, 14.284, 9.228], [2.184, 3.332, 9.354], [6.262, 12.138, 9.354], [5.084, 7.829, 9.542], [2.131, 16.635, 9.542], [6.316, 0.836, 10.131], [3.363, 9.642, 10.131], [2.873, 0.88, 10.206], [6.952, 9.686, 10.206], [1.556, 7.848, 10.911], [5.635, 16.654, 10.911], [5.946, 3.371, 11.02], [2.994, 12.177, 11.02], [1.389, 5.478, 11.103], [5.468, 14.284, 11.103], [3.622, 4.504, 10.999], [7.7, 13.31, 10.999], [6.129, 1.794, 11.424], [3.176, 10.6, 11.424], [3.756, 7.014, 11.508], [7.834, 15.82, 11.508], [6.229, 7.628, 11.762], [3.276, 16.434, 11.762], [4.873, 1.211, 12.289], [1.92, 10.017, 12.289], [0.327, 1.808, 12.521], [4.405, 10.614, 12.521], [4.974, 7.032, 12.609], [2.021, 15.838, 12.609], [0.474, 4.345, 12.966], [4.547, 13.165, 12.99], [2.744, 3.408, 12.976], [6.801, 12.205, 12.958], [5.168, 5.485, 13.076], [2.208, 14.296, 13.084], [2.56, 1.014, 13.065], [6.604, 9.822, 13.073], [1.111, 7.919, 13.869], [5.234, 16.74, 13.825], [4.7, 7.996, 13.864], [1.719, 16.816, 13.846], [6.086, 1.151, 14.66], [3.069, 9.969, 14.688], [1.836, 5.488, 14.813], [5.966, 14.324, 14.763], [6.278, 3.504, 14.752], [3.304, 12.351, 14.803], [4.002, 4.184, 14.885], [0.984, 12.994, 14.873], [1.512, 7.059, 15.162], [5.552, 15.865, 15.139], [3.882, 1.711, 15.348], [0.81, 10.544, 15.35], [1.426, 1.175, 15.301], [5.383, 10.023, 15.316], [2.718, 7.82, 15.979], [6.683, 16.665, 16.041], [7.379, 6.946, 16.323], [4.274, 15.652, 16.145], [2.569, 1.684, 16.317], [6.529, 10.544, 16.322], [7.415, 4.474, 16.871], [4.21, 13.278, 16.964], [5.004, 5.23, 16.81], [1.866, 14.07, 16.826], [2.526, 3.183, 16.908], [6.418, 12.043, 16.902], [5.112, 7.481, 16.204], [2.084, 16.284, 16.162], [6.674, 2.096, 17.18], [3.256, 10.811, 17.16], [2.557, 0.566, 17.551], [6.494, 9.433, 17.548], [1.809, 7.797, 18.435], [5.94, 16.769, 18.554], [6.649, 3.84, 19.138], [2.996, 12.489, 19.133], [2.107, 5.589, 18.226], [5.858, 14.532, 18.224], [3.873, 4.341, 18.798], [7.629, 13.279, 18.795], [6.568, 2.259, 18.772], [3.205, 10.91, 18.759], [4.361, 8.09, 18.353], [1.456, 16.922, 18.327], [6.638, 8.403, 19.803], [3.744, 17.045, 19.79], [5.192, 1.617, 19.31], [2.095, 9.97, 19.472], [0.937, 1.585, 19.475], [4.756, 10.504, 19.319], [5.509, 9.088, 18.888], [1.553, 0.199, 18.865], [2.387, 9.205, 21.307], [5.892, 9.175, 21.508], [4.378, 10.987, 21.337], [2.662, 12.804, 21.16], [7.736, 11.006, 21.404], [6.147, 12.742, 21.478], [4.528, 14.458, 21.432], [2.732, 16.115, 21.303], [7.929, 14.472, 21.44], [6.339, 16.202, 21.472], [4.639, 17.943, 21.378], [3.058, 19.852, 21.305], [8.093, 17.915, 21.446], [6.324, 19.645, 21.257], [4.851, 21.544, 21.499], [3.26, 23.291, 21.4], [8.366, 21.675, 21.134], [6.654, 23.275, 21.462], [3.933, 7.392, 21.428], [7.502, 7.367, 21.327], [2.204, 7.446, 23.035], [5.727, 7.405, 23.076], [4.087, 9.183, 23.051], [2.516, 10.985, 22.997], [7.674, 9.205, 23.064], [6.012, 10.946, 23.083], [4.318, 12.682, 23.042], [2.705, 14.448, 23.029], [7.914, 12.712, 23.039], [6.203, 14.464, 23.105], [4.527, 16.21, 23.054], [2.882, 17.996, 23.021], [8.104, 16.247, 23.078], [6.383, 17.986, 23.071], [4.721, 19.723, 23.058], [3.038, 21.498, 23.028], [8.262, 19.771, 22.96], [6.654, 21.478, 23.015], [4.971, 23.278, 23.099], [8.49, 23.267, 23.025], [2.339, 9.184, 24.77], [5.855, 9.184, 24.77], [4.209, 10.946, 24.77], [2.564, 12.707, 24.77], [7.725, 10.946, 24.77], [6.08, 12.707, 24.77], [4.435, 14.468, 24.77], [2.789, 16.229, 24.77], [7.95, 14.468, 24.77], [6.305, 16.229, 24.77], [4.66, 17.99, 24.77], [3.015, 19.752, 24.77], [8.176, 17.99, 24.77], [6.53, 19.752, 24.77], [4.885, 21.513, 24.77], [3.24, 23.274, 24.77], [8.401, 21.513, 24.77], [6.756, 23.274, 24.77], [3.984, 7.423, 24.77], [7.5, 7.423, 24.77], [2.226, 7.423, 26.503], [5.742, 7.423, 26.503], [4.097, 9.184, 26.503], [2.452, 10.946, 26.503], [7.612, 9.184, 26.503], [5.967, 10.946, 26.503], [4.322, 12.707, 26.503], [2.677, 14.468, 26.503], [7.838, 12.707, 26.503], [6.192, 14.468, 26.503], [4.547, 16.229, 26.503], [2.902, 17.99, 26.503], [8.063, 16.229, 26.503], [6.418, 17.99, 26.503], [4.772, 19.752, 26.503], [3.127, 21.513, 26.503], [8.288, 19.752, 26.503], [6.643, 21.513, 26.503], [4.998, 23.274, 26.503], [8.513, 23.274, 26.503]]}, "run_times": ["search of a film's placings with PET-MAD (208 atoms): 323 s on 16 vCPUs (AMD EPYC).", "r²SCAN+rVV10 relaxation of a slab (208 atoms): 1,638 s on 60 vCPUs (AMD EPYC).", "r²SCAN+rVV10 relaxation of a slab, 4 runs (80 to 128 atoms): 209 to 2,596 s each on 16 vCPUs (AMD EPYC, Intel Xeon).", "r²SCAN+rVV10 levels of a slab (208 atoms): 588 s on 60 vCPUs (AMD EPYC)."]}